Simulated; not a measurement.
{"step": "Ni(tmeda)Cl2* + SiH3* → Ni(tmeda)Cl* + SiH3Cl*", "abbreviations": {"tmeda": "tetramethylethylenediamine, C6H16N2"}, "face": "δ-Ni₂Si(100)", "about": "Part of a network of reactions for the thermal atomic layer deposition of Ni2Si on itself. The slab was cut from the crystal at rev-vdW-DF2's lattice (a = 5.016, b = 3.715, c = 7.040 Å), and is 6.9 Å thick, with its lowest 44% of atoms held and Ni outermost. In rev-vdW-DF2 it had the lowest surface energy, by only 1 to 3%, of 57 endings of 9 low-index faces that aren't polar, each in its smallest cell, at chemical potentials midway between those of the film's equilibria with its two neighbouring solids. In rev-vdW-DF2's tests of this slab with Cl, CO and an adatom, a finer k-mesh than the energies' moved an energy of adsorption by up to 0.007 eV (0.5%), a wider cell (where the site was the same) by 0.009 eV (0.7%), and more held layers by 0.07 eV (5.0%), where the percentages are of those energies' mean size. The film is taken to be this form of the crystal, though it may grow in another, or be amorphous.", "method": "Plane-wave PAW DFT in our DFT code. rev-vdW-DF2 made the structures and vibrations, from starts that learned potentials proposed, and r²SCAN+rVV10, optB88-vdW and RPBE are single points on those structures. optB88-vdW is close kin to rev-vdW-DF2, so their agreement shows little, and RPBE has no dispersion, so it binds large fragments too weakly. A star marks what is adsorbed. Each fragment is alone in its cell on a clean face, where a film that grows is crowded and rough. Energies are electronic, with no zero-point energy unless they say so. The slab is Ni72Si36, with its lowest 48 atoms held, in a cell of 1.57 nm² by 25 Å, with a dipole correction. Its k-mesh is 2×2 shifted for structures and 2×2 shifted for energies, which are extrapolated from a Gaussian smearing of 0.2 eV. Each energy had a search for lower electronic states. rev-vdW-DF2's also tested for a magnet, and the other methods have spin only where it found one. Wavenumbers are with the slab held still, so by the reduced mass the stretch of a bond to one of its atoms is too low, by up to about half where that atom is much the lighter. Reactants and products are each at their lowest found, and apart, from runs that aren't among those timed here. For a metal complex that any cycle doses, a whole silane, H2, O2, O3 and N2O, that is only among the forms in which it lands from the gas. Atoms count as bonded within 1.22 times the sum of their covalent radii plus 0.1 Å, and hollows of different stacking aren't told apart.", "search": "The learned potential PET-MAD began 36 scans and 80 guesses with the bonds half made, and refined the lowest, which it also tried at 24 other places. Another learned potential climbed from 32 copies of the lowest tops. DFT tried 3 of the lowest paths, and a lower one may exist. Moves between sites and conformers are taken to be faster than the step. One calculator jumped between all these structures, which is the likely cause of any warning on its trajectory's energy.", "known_errors": ["Against 15 barriers of small molecules on Ru, Rh, Ir and NiAl, derived from measurements (three are those of functionals that match molecular beams, one of them RPBE), the mean absolute error was 0.41 eV (46% of the mean size) in rev-vdW-DF2, 0.50 (55%) in r²SCAN+rVV10, 0.35 (39%) in optB88-vdW and 0.16 (18%) in RPBE. On average rev-vdW-DF2 put the 7 from the gas 0.56 eV (77%) too low, the 5 splittings on the surface 0.29 eV (31%) too low and the 3 recombinations 0.28 eV (22%) too high. In rev-vdW-DF2, 29 differences between them of over 0.2 eV (0.87 on average) were 58% off, and 86% had the right sign. So rev-vdW-DF2 missed our pass mark (0.2 eV and 25%, with differences under 50% off and 85% right in sign). RPBE met it. Trends between faces are barely tested. No measured case had a halogen, a precursor or a large ligand, or was on Mo or a silicide.", "In all 26 whole reactions that were checked against tabulated enthalpies (of metal halides, carbonyls and RuO₄), all four methods put the way from the gaseous precursor to the film too far uphill, by a mean 1.6 to 1.9 eV a molecule (47% to 57% of the mean size). Their spread doesn't show this error, and how it's shared among the steps is unknown.", "A random 162 steps were searched again on PET-MAD alone, about three times as hard and from another seed. In rev-vdW-DF2 its top was over 0.1 eV lower (about 14% of a typical barrier) in 24, and that much higher in 11. Only 10 of the lower ones were converged saddles that lead to the products, and those were at most 0.5 eV lower.", "As a test of the program alone, VASP made r²SCAN+rVV10 single points on the same structures for 1099 steps of smaller fragments without spin. Its barriers differed from our DFT code's by a mean 0.004 eV (0.6% of their mean size), and by at most 0.03."], "outcome": "The top is a saddle that was converged on DFT's forces, with a negative curvature along its mode. DFT relaxations from its two sides gave the structures before and after it. Those could stop at 0.05 eV/Å, so either may be a shelf and no true minimum.", "top_above_the_reactants_eV": {"r²SCAN+rVV10": 1.17, "optB88-vdW": 1.19, "RPBE": 1.35}, "reaction_energy_eV": {"rev-vdW-DF2": -0.82, "r²SCAN+rVV10": -0.74, "optB88-vdW": -0.72, "RPBE": -0.51, "range": "0.31 eV, 44% of their mean size (0.10 eV without RPBE)", "signs": "agree"}, "rates": {"about": "By transition-state theory, at kT/h over the highest in free energy of the top and the two sides, with no tunnelling, diffusion or count of equivalent paths. Where two fragments meet, a constant is per site, and is to be multiplied by both coverages. The adsorbate's atoms vibrate harmonically on a rigid slab, with imaginary modes and those under 50 cm⁻¹ raised to that, which understates the entropy of what is loosely bound.", "°C": [200, 300, 400], "forward": {"rev-vdW-DF2_zero_point_change_to_the_top_eV": -0.08, "rev-vdW-DF2_prefactor_over_the_top_at_300_°C_per_s": "2.3e+13", "log10_rate_constant_per_s": {"rev-vdW-DF2": [0.3, 2.6, 4.3], "r²SCAN+rVV10": [1.7, 3.8, 5.3], "optB88-vdW": [1.4, 3.6, 5.1], "RPBE": [-0.3, 2.2, 3.9], "range": [2.0, 1.6, 1.4], "range_without_RPBE": [1.4, 1.2, 1.0]}}, "backward": {"rev-vdW-DF2_zero_point_change_to_the_top_eV": -0.02, "rev-vdW-DF2_prefactor_over_the_top_at_300_°C_per_s": "1.3e+13", "log10_rate_constant_per_s": {"rev-vdW-DF2": [-9.3, -5.4, -2.6], "r²SCAN+rVV10": [-7.0, -3.5, -1.0], "optB88-vdW": [-7.1, -3.5, -1.0], "RPBE": [-6.5, -3.1, -0.6], "range": [2.8, 2.3, 2.0], "range_without_RPBE": [2.3, 1.9, 1.6]}}}, "in_rev-vdW-DF2": {"apart": {"Ni(tmeda)Cl2*": "Cl to 1 Ni (×2)", "SiH3*": "Si to 3 Ni; H to 1 Ni (×2)", "Ni(tmeda)Cl*": "Ni to 2 Ni and 2 Si; N to 1 Ni; Cl to 2 Ni", "SiH3Cl*": "Si to 2 Ni; H to 1 Ni (×2); Cl to 1 Ni"}, "along_the_path": {"before": {"eV_against_the_top_on_the_structures_mesh": -0.46, "parting_Ni1–Cl26_Å": 2.24, "forming_Cl26–Si28_Å": 3.3, "bonded": "Cl to 1 Ni (×2); Si to 3 Ni and 1 Si; H to 1 Ni (×2)"}, "top": {"eV_against_the_top_on_the_structures_mesh": 0.0, "parting_Ni1–Cl26_Å": 2.38, "forming_Cl26–Si28_Å": 2.78, "bonded": "Cl to 1 Ni (×2); Si to 2 Ni and 1 Si; H to 1 Ni (×2)"}, "after": {"eV_against_the_top_on_the_structures_mesh": -1.51, "parting_Ni1–Cl26_Å": 6.26, "forming_Cl26–Si28_Å": 2.1, "bonded": "Ni to 2 Ni and 2 Si; Cl to 2 Ni; Si to 2 Ni; H to 1 Ni (×2)"}}, "at_the_top": {"bonds_to_the_slab_Å": {"Cl26–Ni(s)": [2.24], "Cl27–Ni(s)": [2.23], "Si28–Ni(s)": [2.21, 2.22], "Si28–Si(s)": [2.68], "H29–Ni(s)": [1.56], "H31–Ni(s)": [1.6]}, "own_bonds_Å": {"Ni1–N6": 2.07, "C2–N6": 1.48, "N6–C7": 1.48, "N6–C11": 1.48, "C11–C14": 1.51, "Ni1–N17": 2.17, "C14–N17": 1.48, "N17–C18": 1.48, "N17–C22": 1.48, "Ni1–Cl26": 2.38, "Ni1–Cl27": 2.29, "Si28–H29": 1.78, "Si28–H30": 1.49, "Si28–H31": 1.7}, "bader_charge_e": -0.1, "bader_charges_e": {"Ni1": 0.67, "C2": 0.28, "N6": -0.93, "C7": 0.29, "C11": 0.3, "C14": 0.31, "N17": -0.93, "C18": 0.3, "C22": 0.28, "Cl26": -0.56, "Cl27": -0.55, "Si28": 1.61}, "work_function_eV": {"clean": 4.96, "with_it": 3.73}, "d_band_centre_of_the_bonded_atoms_when_clean_eV": -1.42, "moment_of_the_cell_μB": 1.02, "largest_move_of_a_slab_atom_Å": 0.5, "wavenumbers_cm-1": "63i 40 51 61 74 80 91 109 121 137 148 157 168 181 200 208 216 227 230 243 262 279 284 291 296 303 328 363 398 404 432 444 463 477 516 589 593 763 786 891 924 938 980 995 1004 1031 1049 1063 1077 1078 1108 1142 1164 1191 1224 1226 1264 1269 1336 1368 1380 1384 1408 1413 1420 1423 1428 1433 1440 1443 1444 1447 1455 1467 1566 1652 2135 2881 2887 2892 2897 2897 2920 2943 2990 2994 2999 3000 3015 3036 3052 3056 3061", "structure_Å": "Ni1 0.00 0.00 2.49; C2 1.64 -2.60 2.34; H3 1.14 -2.92 1.42; H4 1.99 -3.50 2.88; H5 2.50 -1.97 2.08; N6 0.69 -1.83 3.17; C7 1.35 -1.55 4.47; H8 0.74 -0.88 5.09; H9 2.31 -1.06 4.27; H10 1.54 -2.50 5.02; C11 -0.53 -2.66 3.36; H12 -0.91 -2.91 2.35; H13 -0.28 -3.61 3.86; C14 -1.56 -1.89 4.16; H15 -2.50 -2.47 4.23; H16 -1.21 -1.74 5.19; N17 -1.81 -0.57 3.54; C18 -2.23 0.39 4.58; H19 -1.42 0.53 5.31; H20 -3.13 0.02 5.10; H21 -2.46 1.36 4.11; C22 -2.88 -0.68 2.53; H23 -3.04 0.30 2.07; H24 -2.59 -1.39 1.75; H25 -3.82 -1.02 3.00; Cl26 2.22 0.81 2.18; Cl27 -0.88 2.08 2.17; Si28 4.87 0.22 1.57; H29 6.45 1.00 1.29; H30 4.96 0.54 3.03; H31 4.74 -1.47 1.71; Ni(s) 1.50 0.64 0.07; Ni(s) -1.53 2.54 0.08; Si(s) 3.78 0.67 -0.84; Ni(s) 6.04 0.83 -0.21; Ni(s) 4.69 -1.43 0.12"}}, "notes": ["Ni(tmeda)Cl2* is taken as it lands from the gas, with no full bond from its Ni to the slab. A form with one may be much lower, and may be the one in which it lands on another face.", "Whatever has over nine atoms other than H is in a wider cell than the rest. Each energy is taken against its own cell's clean slab."], "run_times": ["a search for a fragment's poses with the learned potential PET-MAD (135 atoms): 1,835 s on 16 vCPUs (AMD EPYC).", "a search for a step's saddles with the learned potential PET-MAD (139 atoms): 7,407 s on 16 vCPUs (Intel Xeon).", "rev-vdW-DF2 search for a saddle and its ends in our DFT code, with the learned potential PET-MAD choosing the steps, 2 runs (139 atoms): 4,171 to 6,651 s each on 16 vCPUs (AMD EPYC).", "rev-vdW-DF2 relaxation of a slab in our DFT code (108 atoms): 70 s on 16 vCPUs (AMD EPYC).", "rev-vdW-DF2 single point on a slab in our DFT code, with a search for lower electronic states, 3 runs (108 to 139 atoms): 65 to 739 s each on 16 vCPUs (AMD EPYC).", "r²SCAN+rVV10 single point on a slab in our DFT code, with a search for lower electronic states, 2 runs (108 to 139 atoms): 272 to 1,053 s each on 16 vCPUs (AMD EPYC).", "optB88-vdW single point on a slab in our DFT code, with a search for lower electronic states, 2 runs (108 to 139 atoms): 76 to 416 s each on 16 vCPUs (AMD EPYC).", "RPBE single point on a slab in our DFT code, with a search for lower electronic states, 2 runs (108 to 139 atoms): 70 to 362 s each on 16 vCPUs (AMD EPYC).", "searches for saddles and their ends with a learned potential, and not DFT (139 atoms): 33 s on one shared H100.", "rev-vdW-DF2 force constants of an adsorbate by finite differences in our DFT code, 6 runs (139 atoms): 1,556 to 3,228 s each on 16 vCPUs (AMD EPYC, Intel Xeon)."]}